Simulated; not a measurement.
{"formula": "Mg2Hf4Zr", "space_group": "Cmmm", "property": "orbital make-up of the electronic states", "method": {"name": "r²SCAN, with Löwdin's projections of the states", "program": "our DFT code", "known_error": "In our tests on 61 crystals, our DFT code and VASP agreed within 0.05 eV on a centre and 1 point on a share nine times in ten, but another choice of orbitals often changes a share by 10 to 60% of itself, and typically moves a centre by 0.1 eV, or by 0.3 for an early metal's d and 0.7 for a metal's p."}, "notes": ["Our DFT code projects the states on free atoms' orbitals, made orthogonal by Löwdin's method, and our own script averages over energy, so counts and shares are approximate.", "A shell's centre is the mean energy of the middle 80% of its filled states, over all its element's atoms, and its marks are the means around their 10% and 90% points. Its count includes its share of the bonds, so a formally empty shell has one too.", "Energies are from the Fermi level, and states are counted down to −17 eV. A shell may have gaps between its marks, so its centre is a mean and needn't be a level. Weight in a distant band can pull a mark far out, and the centre too.", "Densities of states are of both spins, and are converged to about 5%, except beside narrow peaks and in dips. Those at the Fermi level are averaged over about 0.1 eV, so beside a steep edge they take in its tail.", "The rest of the states lies in shells that aren't named, such as most elements' outer s, or in no orbital, as between the atoms. Most metals' empty p shells aren't projected on, so their neighbours' counts and shares take in part of that weight.", "These states are calculated without spin–orbit coupling, which would split Hf 5d."], "structure": {"cell": {"a": 3.116, "b": 33.495, "c": 3.102}, "sites": [["Mg", "4i", 0, 0.2085, 0], ["Hf", "4i", 0, 0.071, 0], ["Hf", "4j", 0, 0.3647, 0.5], ["Zr", "2c", 0.5, 0, 0.5]], "relaxed_in": "r²SCAN", "starting_structure": "a calculated one from the Alexandria database"}, "values": {"filled_shells": {"Hf 5d": {"electrons_per_atom": 3.1, "centre_eV": -1.61, "lower_mark_eV": -3.2, "upper_mark_eV": -0.4}, "Zr 4d": {"electrons_per_atom": 3.2, "centre_eV": -1.35, "lower_mark_eV": -3.1, "upper_mark_eV": -0.2}}, "states_at_the_fermi_level_per_eV_per_atom": 0.81, "mean_states_per_eV_per_atom_in_ranges_from_the_fermi_level": {"−1.5 to 0 eV": 0.92, "−0.3 to 0 eV": 0.86, "0 to 0.3 eV": 0.93, "0 to 1.5 eV": 0.95}, "shares_at_the_fermi_level_percent": {"Hf 5d": 49, "Zr 4d": 23, "the rest": 27}, "states_at_the_fermi_level_per_eV_per_atom_of_its_element": {"Hf 5d": 0.7, "Zr 4d": 1.31}}, "ground_state": {"method": "r²SCAN", "program": "our DFT code", "energy_above_hull_meV_per_atom": 89, "magnetic_order": "none"}, "notes_on_the_results": {"notes": ["Within 1.5 eV of the Fermi level the density of states, per eV and atom and averaged over about 0.1 eV, is highest (1.31) at +0.95 eV. Within 1.5 eV of the Fermi level it is lowest (0.74) at +0.45 eV."]}, "run_times": {"this_property": ["Our DFT code, r²SCAN single point with density of states (7 atoms, 11×11×11 k-mesh, 21×21×21 k-mesh for the density of states): 66 s on 16 vCPUs (AMD EPYC)."]}}